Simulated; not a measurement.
{"formula": "Ba3Ho2P4S16", "space_group": "Pbcn", "property": "the gap and the moments in a hybrid functional", "method": {"name": "a hybrid functional, starting from the crystal as relaxed in r²SCAN", "program": "dft", "settings": {"hybrid": "r2SCAN0"}, "run_in": "r²SCAN0", "as_run": ["The DFT code calculated the crystal as relaxed in r²SCAN, with no atom moved, in r²SCAN0, which has 25% exact exchange at every range, with the rest of exchange and correlation from r²SCAN."], "in_general": "Bands and any moments are made self-consistent in the hybrid from the ground state's magnetic order, with atoms held and without spin–orbit coupling. The less a crystal screens, the more exact exchange it needs. In our tests against 125 nonmagnetic solids' measured gaps, HSE06 was mostly nearer where PBE0 gave under 5 eV, which averaged 0.5 too wide. PBE0 was nearer above. Beyond 6.5 eV both fell short. The DFT code gives the levels and the moments, and our own scripts find the band edges among them.", "caveats": ["The 4f electrons of Ho are held in the core, so these bands lack their levels, some of which may really lie inside a gap.", "Our PAW files hold the 4f electrons of Ho in the core, as those of a trivalent ion, so its 4f moments and levels are left out unless a method treats that shell by name."]}, "notes": ["The DFT code calculated the crystal as relaxed in r²SCAN, with no atom moved, in r²SCAN0, which has 25% exact exchange at every range, with the rest of exchange and correlation from r²SCAN.", "The 4f electrons of Ho are held in the core, so these bands lack their levels, some of which may really lie inside a gap."], "structure": {"cell": {"a": 19.261, "b": 10.336, "c": 12.676}, "sites": [["Ba", "4c", 0, 0.1171, 0.25], ["Ba", "8d", 0.227, 0.2104, 0.6085], ["Ho", "8d", 0.0732, 0.3721, 0.8874], ["P", "8d", 0.1023, 0.4952, 0.1399], ["P", "8d", 0.131, 0.0638, 0.9514], ["S", "8d", 0.0163, 0.388, 0.0988], ["S", "8d", 0.0321, 0.1209, 0.915], ["S", "8d", 0.0683, 0.3207, 0.6701], ["S", "8d", 0.1471, 0.0705, 0.1123], ["S", "8d", 0.15, 0.1142, 0.3939], ["S", "8d", 0.1515, 0.434, 0.2697], ["S", "8d", 0.1669, 0.4951, 0.514], ["S", "8d", 0.1912, 0.2097, 0.8857]], "relaxed_in": "r²SCAN", "starting_structure": "a measured one from the Crystallography Open Database"}, "values": {"band_gap_by_r²SCAN0_in_eV": 4.34}, "notes_on_the_results": {"notes": ["Band gap (r²SCAN0): 4.34 eV, indirect, from Γ to a point near k = (0.02, 0.27, 0.26). At their nearest, the two edges' k-points lie 0.21 Å⁻¹ apart. The least direct gap is 4.36 eV, at a point near k = (0, 0, 0.17). r²SCAN's own gap is 2.74 eV, and its least direct gap is 2.76 eV. Here k is in the reciprocal axes of the conventional cell."]}, "run_times": {"this_calculation": ["r²SCAN0 single point with band energies (100 atoms, 2 k-points, bands at 2 k-points): 81 min on 32 vCPUs (AMD EPYC)."]}}